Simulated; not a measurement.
{"formula": "BaCu2Te2Se6", "space_group": "P-1", "property": "refractive index and optical absorption", "method": {"name": "r²SCAN+rVV10 by independent particles, moved to HSE06's gap, without excitons, local fields, phonons or spin–orbit coupling", "program": "dft", "known_error": "In our tests on 54 crystals with direct gaps over 1.2 eV, it missed the refractive index measured below the gap by 3% on average, while Abbe numbers were about a quarter too high, and absorption near the edge was often only half the measured."}, "notes": ["The onsets share the error of HSE06's gap. In our tests on 80 compounds of Cu or Ag, HSE06 missed the measured gap by 0.35 eV on average, and was usually too narrow.", "Coordinates of k are in the reciprocal axes of the conventional cell.", "The remaining notes are on the crystal's structure and ground state.", "r²SCAN+rVV10 puts Cu's and Ag's filled d levels too high, so such a compound's gap is typically 0.6 to 1.1 eV too narrow, and can close."], "caution": "Some of these results are doubtful; see the notes after them.", "values": {"refractive_index_at_long_wavelengths": 4.63, "electronic_permittivity": 23.4, "refractive_index_at_589_nm": 3.3, "refractive_index_at_589_nm_by_polarisation": {"at 25° from b": 1.78, "at 27° from c": 3.74, "at 51° from a": 4.37}, "birefringence_at_long_wavelengths": 3.212, "birefringence_at_589_nm": 2.594, "abbe_number": null, "onset_of_direct_absorption_at_1_per_μm_eV": 0.56, "onset_above_band_gap_eV": 0.14, "onset_of_direct_absorption_at_10_per_μm_eV": 0.81, "direct_absorption_at_589_nm_per_μm": 32, "efficiency_of_an_ideal_solar_cell_0.5_μm_thick_by_direct_absorption_percent": 10.0}, "structure": {"cell": {"a": 7.314, "b": 6.694, "c": 7.172, "alpha": 69.39, "beta": 76.39, "gamma": 66.38}, "sites": [["Ba", "1a", 0, 0, 0], ["Cu", "2i", 0.4924, 0.1927, 0.6356], ["Te", "2i", -0.0286, 0.3429, 0.3289], ["Se", "2i", 0.2842, 0.6354, 0.3573], ["Se", "2i", 0.2946, 0.3258, 0.9121], ["Se", "2i", 0.3072, 0.9906, 0.5971]], "relaxed_in": "r²SCAN+rVV10", "starting_structure": "a calculated one from the Alexandria database"}, "ground_state": {"method": "r²SCAN+rVV10", "program": "dft", "energy_above_hull_meV_per_atom": 97, "magnetic_order": "none"}, "notes_on_the_results": {"notes": ["Every transition is moved up by 0.30 eV, which makes the least direct gap 0.56 eV, as in HSE06. The band gap in HSE06 is 0.42 eV, and without phonons nothing is absorbed between the two.", "The transition across r²SCAN+rVV10's least direct gap, at a point near k = (0.35, 0.34, 0.15), is allowed: its Kane energy 2|p|²/m is 1.16 eV, as a mean over polarisations.", "Some polarisation reaches 1 per μm at 0.56 eV, and at 0.85 eV all of them do, a spread of 0.29 eV. The first polarisation lies at 23° from a and the last at 59° from b, 87° apart.", "Up to 8 eV, the mean ε₂, smoothed by 0.1 eV, has peaks of 32 at 1.0 eV, 12 at 3.1 eV and 6.2 at 6.1 eV.", "Light of 589 nm lies above the direct gap, so the index there is the real part of a complex one, which we haven't tested and which can change fast with the wavelength. The mean index rises by 0.1365 from 656 to 486 nm, for an Abbe number of 16.9, which doesn't count, since the crystal absorbs at or near those wavelengths.", "The mean indices, the absorption, its onsets and the efficiency are from n and k averaged over the three principal polarisations, whose permittivities are the eigenvalues of the complex tensor. The electronic permittivity is the mean of those eigenvalues in the static limit, and so needn't be the mean index squared. At 589 nm the three polarisations have indices of 1.81, 3.76 and 4.34, and coefficients 4πk/λ of 49, 17 and 31 per μm. The principal polarisations aren't all linear here, so their indices differ from those of linear ones, which give the birefringence. The onsets that are given for single polarisations are for linear ones, which needn't be these. Where the polarisations differ much, a real film or powder can be far from their mean, depending on its grains' size and orientation. Strong transitions at lower photon energies push at least one polarisation's ε₁ near or below zero there. Local fields and those transitions' lifetimes would move and weaken that resonance, so the values at this wavelength are only rough.", "Sunlight (AM1.5G) offers 66.8 mA/cm² above the band gap of 0.42 eV, of which a film 500 nm thick on a mirror, with no reflection at its front, absorbs 64.0 by direct transitions. With only the radiative loss of a perfect absorber with that gap, a film's efficiency would be 10.0%. That is as uncertain as the absorption near the edge.", "The shift exceeds the gap that it corrects, so the strength of the absorption near the edge is uncertain. Local fields, which are strong in a molecule or a molecular ion, would lower the index most along its bonds, and can halve the birefringence. If p, d or f levels of Te form a band edge, spin–orbit coupling mixes them, which can shrink the spread between polarisations.", "The remaining notes are on the crystal's structure and ground state.", "The crystal's relaxation moved far from the starting structure."]}, "run_times": {"this_property": ["HSE06 single point with band energies, 3 runs (11 atoms, 60 k-points): from 26 s (bands at 14 k-points) to 35 s (bands at 15 k-points) on 32 vCPUs (AMD EPYC), summing to 91 s.", "HSE06 single point (11 atoms, 60 k-points): 21 s on 32 vCPUs (AMD EPYC).", "r²SCAN+rVV10 single point with independent-particle optics (11 atoms, 120 k-points, 60-point k-mesh for the optics, 147 bands, k·p interpolation between the k-points): 35 s on 16 vCPUs (AMD EPYC).", "r²SCAN+rVV10 single point with independent-particle optics (11 atoms, 120 k-points, 1 k-point for the optics, 20 empty bands): 40 s on 16 vCPUs (AMD EPYC).", "Together these used 80 vCPU-minutes."]}}